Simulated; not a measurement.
{"formula": "C22H18N4O2", "space_group": "P-1", "property": "Bader charges", "method": {"name": "r²SCAN+rVV10, with Bader's analysis of the density", "program": "our DFT code", "known_error": "In our tests on over 100 crystals, our DFT code's and VASP's mean charges of an element differed by 0.01 e in the median, and by about 0.3 e at most, in perchlorates, where our DFT code's match a calculation with all the electrons."}, "notes": ["Sites are numbered by element in the order of the structure's list, and are given only where an element's atoms differ by 0.05 e or more.", "A Bader charge is not an oxidation state: in a salt it's usually smaller, and in an alloy it also counts how the atoms share the space.", "Our own script averages the atoms' charges, and gives any maximum of the density on a bond between two like atoms of a non-metal or metalloid to those atoms."], "caution": "The crystal's structure or ground state is in some doubt; see the notes after the results.", "structure": {"cell": {"a": 6.983, "b": 7.087, "c": 9.032, "alpha": 71.19, "beta": 87.95, "gamma": 85.11}, "sites": [["C", "2i", -0.0014, 0.3201, 0.2385], ["C", "2i", 0.0596, 0.2585, 0.3953], ["C", "2i", 0.0729, 0.7187, 0.4867], ["C", "2i", 0.1614, 0.153, 0.6969], ["C", "2i", 0.1879, 0.6062, 0.798], ["C", "2i", 0.264, 0.6434, 0.5273], ["C", "2i", 0.2895, 0.1224, 0.5802], ["C", "2i", 0.3206, 0.5902, 0.6803], ["C", "2i", 0.3678, 0.0068, 0.1165], ["C", "2i", 0.389, 0.837, 0.069], ["C", "2i", 0.4766, 0.1685, 0.048], ["H", "2i", 0.1014, 0.3067, 0.1491], ["H", "2i", 0.2084, 0.1128, 0.8173], ["H", "2i", 0.1822, 0.711, 0.2032], ["H", "2i", 0.234, 0.5636, 0.9183], ["H", "2i", 0.2675, 0.0117, 0.2097], ["H", "2i", 0.3634, 0.6305, 0.4353], ["H", "2i", 0.4332, 0.0522, 0.6125], ["H", "2i", 0.4682, 0.5359, 0.7123], ["H", "2i", 0.4588, 0.2982, 0.0876], ["O", "2i", 0.2832, 0.6774, 0.1326], ["N", "2i", 0.0158, 0.7695, 0.3355], ["N", "2i", 0.242, 0.1765, 0.4322]], "relaxed_in": "r²SCAN+rVV10", "starting_structure": "a measured one from the Crystallography Open Database"}, "values": {"mean_charges_e": {"C": 0.23, "H": 0.14, "O": -1.23, "N": -1.28}, "charges_of_unlike_sites_e": {"C1": -0.03, "C2": 0.5, "C3": 0.49, "C4": 0.6, "C5": -0.03, "C6": -0.03, "C7": 0.61, "C8": -0.04, "C9": -0.05, "C10": 0.53, "C11": -0.04, "H1": 0.08, "H2": 0.1, "H3": 0.63, "H4": 0.09, "H5": 0.07, "H6": 0.06, "H7": 0.1, "H8": 0.09, "H9": 0.06}, "mean_basin_volumes_Å3": {"C": 10.1, "H": 5.5, "O": 16.6, "N": 15.0}}, "ground_state": {"method": "r²SCAN+rVV10", "program": "our DFT code", "energy_above_hull_meV_per_atom": 214, "magnetic_order": "none"}, "notes_on_the_results": {"notes": ["The basins leave out 2% of the cell, where the density is under 0.001 electrons per bohr³.", "The remaining notes are on the crystal's structure and ground state.", "Its volume ends 5% smaller than in the measured structure from which it began. The calculation leaves out thermal and zero-point expansion.", "In our tests on crystals of molecules, so narrow a gap in r²SCAN+rVV10 was typically 25 to 40% narrower than HSE06's, which may itself be too narrow."]}, "run_times": {"this_property": ["Our DFT code, r²SCAN+rVV10 single point with Bader charges (46 atoms, 96 k-points): 32 s on 16 vCPUs (AMD EPYC)."]}}